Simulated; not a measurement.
{"formula": "Ra2SrNpO6", "space_group": "P2_1/c", "property": "band gap", "method": {"name": "HSE06, without phonons or spin–orbit coupling", "program": "dft", "known_error": "We have no test on such magnets, and in our tests on four magnetic dioxides of actinides HSE06 missed the measured gap by 0.3 eV on average."}, "notes": ["Whether the gap is direct is judged in the zone of the magnetic cell, which is twice as large as the crystal's primitive cell and folds its bands.", "Spin–orbit coupling, which is left out, splits a partly filled f shell, and may change this gap markedly.", "The remaining notes are on the crystal's structure and ground state.", "Nearly all the compounds of Ra from which the hull is built are copies of like elements' compounds, so a missing competing phase is likelier than usual.", "A partly filled 5f shell has several states in r²SCAN, and a calculation can end in one that is up to 0.1 eV per atom above the lowest, with another gap and another ranking of the magnetic orders.", "The ground state's moments on neptunium are the spins alone, without the orbital moments that spin–orbit coupling brings. The real moments on neptunium, and their order, may be quite different, or they may vanish.", "r²SCAN puts the filled 5f levels of neptunium too high and the empty ones too low, so the real gap may be much wider than r²SCAN's, as it was by 1.5 to 2 eV in our tests of three dioxides.", "r²SCAN can choose the wrong magnetic order, or give one to a crystal that really has none."], "caution": "The crystal's structure or ground state is in some doubt; see the notes after the results.", "values": {"band_gap_eV": 4.36, "gap_type": "direct", "least_direct_gap_eV": 4.36, "band_gap_with_spin_orbit_eV": null}, "structure": {"cell": {"a": 6.356, "b": 6.294, "c": 10.905, "beta": 125.26}, "sites": [["Ra", "4e", 0.2559, 0.0145, 0.7508], ["Sr", "2a", 0, 0, 0], ["Np", "2d", 0.5, 0, 0.5], ["O", "4e", 0.2046, 0.0107, 0.2729], ["O", "4e", 0.2909, 0.7114, 0.0358], ["O", "4e", 0.3312, 0.2505, 0.0386]], "relaxed_in": "r²SCAN", "starting_structure": "a guess, made by putting other elements into another crystal's structure, with its cell estimated from like compounds, by learned potentials and a fit to DFT's volumes"}, "ground_state": {"method": "r²SCAN", "program": "dft", "energy_above_hull_meV_per_atom": 0, "band_gap_eV": 2.3, "band_gap_with_spin_orbit_eV": 1.93, "magnetic_order": "antiferromagnetic", "kind_of_order_is_decided_in_this_method": false}, "notes_on_the_results": {"notes": ["HSE06 with spin–orbit coupling isn't set up here for magnets. The change that the coupling makes in r²SCAN would leave a gap of 3.99 eV, but what it does to this partly filled shell there needn't hold in HSE06.", "The remaining notes are on the crystal's structure and ground state.", "The magnetic order is undecided, since the lowest states are too close to rank with confidence.", "The ground state's band edges weren't searched for again with spin–orbit coupling, so its gap with that may be too wide."]}, "run_times": {"this_property": ["HSE06 single point with band energies, 2 runs (40 atoms, 9 k-points, bands at 3 k-points, spin-polarised): 16 to 19 min each on 32 vCPUs (Intel Xeon).", "PBEsol+U single point, 2 runs (40 atoms, 9 k-points, spin-polarised): 40 to 41 s each on 4 vCPUs (Intel Xeon).", "PBEsol+U search for the lowest filling of the orbitals (40 atoms, 9 k-points, spin-polarised, light settings): 37 s on 4 vCPUs (Intel Xeon).", "Together these used 19 vCPU-hours."]}}